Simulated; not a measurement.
{"formula": "MgWRh2", "space_group": "P4/mmm", "property": "relaxed structure and formation energy", "method": {"name": "r²SCAN", "program": "dft", "known_error": "On alloys and other crystals with few anions or none in our tests, it missed measured formation enthalpies by 0.05 eV per atom and volumes by 1.5% on average. Its competing phases and elements may have used one too. Put on one zero, their energies agreed within 0.13 meV per atom in nine of ten, but about one magnetic run in fifty ended in another state."}, "notes": ["A learned potential took the relaxation's first steps, and DFT finished it. No distortion of lower symmetry was looked for, except any that an order of spins or orbitals brings, so the crystal may be unstable against one.", "The values with spin–orbit coupling rest on a further run, with no atom moved. All the others leave it out.", "The hull is built from a list of measured and predicted phases of these elements, in the same method. Most of those were relaxed by a learned potential and then loosely by DFT, which in a few left the potential's cell as it was.", "In our tests the cohesive energies of 22 transition metals missed by 0.4 eV per atom on average, and a compound carries its elements' errors in proportion.", "The states at the Fermi level are averaged over about 0.1 eV.", "The formation energy is relative to hcp Mg, bcc W and fcc Rh.", "Our list of phases has no other structure of this formula, so none was compared."], "structure": {"cell": {"a": 2.869, "c": 7.168}, "sites": [["Mg", "1a", 0, 0, 0], ["W", "1b", 0, 0, 0.5], ["Rh", "2h", 0.5, 0.5, 0.2548]], "relaxed_in": "r²SCAN", "before_relaxation": {"source": "a calculated one from the Alexandria database", "space_group": "P4/mmm", "cell": {"a": 2.88, "c": 7.288}, "sites": [["Mg", "1a", 0, 0, 0], ["W", "1b", 0, 0, 0.5], ["Rh", "2h", 0.5, 0.5, 0.2545]]}}, "values": {"formation_energy_eV_per_atom": -0.333, "energy_above_hull_meV_per_atom": 51, "cohesive_energy_eV_per_atom": 5.47, "band_gap_eV": 0.0, "states_at_fermi_level_per_eV_per_atom": 0.55, "unenhanced_sommerfeld_coefficient_mJ_per_K2_per_mol_of_atoms": 1.29, "density_g_per_cm3": 11.65, "volume_Å3_per_atom": 14.75, "magnetic_order": "none", "formation_energy_with_spin_orbit_eV_per_atom": -0.324, "band_gap_with_spin_orbit_eV": 0.0, "states_at_fermi_level_with_spin_orbit_per_eV_per_atom": 0.55, "dimensions_of_bonding": 3, "is_polar": false, "nearest_neighbours_Å": {"W–Rh": 2.68, "Mg–Rh": 2.73}, "neighbours": {"Mg": "8 Rh at 2.73 Å and 4 Mg at 2.87 Å [cuboctahedron]", "W": "8 Rh at 2.68 Å and 4 W at 2.87 Å [cuboctahedron]", "Rh": "4 W at 2.68 Å, 4 Mg at 2.73 Å and 4 Rh at 2.87 Å [cuboctahedron]"}, "shortest_distances_of_other_pairs_Å": {"Mg–W": 3.58}, "lowest_mixture_of_other_formulas": [{"formula": "Mg5WRh6", "space_group": "Immm", "share_of_atoms": 0.6, "formation_energy_eV_per_atom": -0.507, "structure_is_by_analogy": true}, {"formula": "WRh2", "space_group": "Pnma", "share_of_atoms": 0.3, "formation_energy_eV_per_atom": -0.264, "structure_is_from": "Alexandria"}, {"formula": "W", "share_of_atoms": 0.1}], "energy_above_that_mixture_meV_per_atom": 51}, "notes_on_the_results": {"notes": ["The relaxed crystal is itself among the listed phases, one from Alexandria.", "No lower state came from starting with parallel or opposed spins."]}, "run_times": {"relaxation_and_ground_state": ["The learned potential PET-MAD, first guess at the structure, which DFT may not use (4 atoms): 22 s on 4 vCPUs (Intel Xeon).", "r²SCAN single point, 9 runs: from 6 s (4 atoms, 576 k-points, light settings) to 15 s (8 atoms, 288 k-points, spin-polarised, light settings) on 4 vCPUs (AMD EPYC), summing to 1.8 min.", "r²SCAN relaxation (4 atoms, 648 k-points, 6 steps): 10 s on 4 vCPUs (AMD EPYC).", "r²SCAN relaxation (4 atoms, 3,468 k-points, 7 steps): 13 s on 16 vCPUs (AMD EPYC).", "r²SCAN single point with band energies (4 atoms, 726 k-points, bands at 333 k-points): 9 s on 4 vCPUs (AMD EPYC).", "r²SCAN single point with density of states (4 atoms, 2,250 k-points): 12 s on 4 vCPUs (AMD EPYC).", "r²SCAN+SOC single point with density of states (4 atoms, 2,250 k-points): 14 s on 16 vCPUs (AMD EPYC).", "Together these used 18 vCPU-minutes."]}}